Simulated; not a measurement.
{"formula": "Y6PtIn2", "space_group": "P-62m", "property": "Bader charges", "method": {"name": "r²SCAN, with Bader's analysis of the density", "program": "our DFT code", "known_error": "In our tests on over 100 crystals, our DFT code's and VASP's mean charges of an element differed by 0.01 e in the median, and by about 0.3 e at most, in perchlorates, where our DFT code's match a calculation with all the electrons."}, "notes": ["Sites are numbered by element in the order of the structure's list, and are given only where an element's atoms differ by 0.05 e or more.", "A Bader charge is not an oxidation state: in a salt it's usually smaller, and in an alloy it also counts how the atoms share the space.", "Our own script averages the atoms' charges, and gives any maximum of the density on a bond between two like atoms of a non-metal or metalloid to those atoms.", "Electrons between the atoms, as in an electride, count as an atom's unless the density has a maximum there.", "The values leave out spin–orbit coupling.", "The remaining notes are on the crystal's structure and ground state.", "r²SCAN can give a metal moments that are too large, or that the real one lacks, and can choose the wrong order."], "structure": {"cell": {"a": 8.712, "c": 3.872}, "sites": [["Y", "3f", 0.4003, 0, 0], ["Y", "3g", 0.7556, 0, 0.5], ["Pt", "1a", 0, 0, 0], ["In", "2d", "1/3", "2/3", 0.5]], "relaxed_in": "r²SCAN", "starting_structure": "a calculated one from the Alexandria database"}, "values": {"mean_charges_e": {"Y": 1.3, "Pt": -3.2, "In": -2.3}, "charges_of_unlike_sites_e": {"Y1": 1.27, "Y2": 1.33}, "mean_basin_volumes_Å3": {"Y": 20.8, "Pt": 41.0, "In": 44.5}}, "ground_state": {"method": "r²SCAN", "program": "our DFT code", "energy_above_hull_meV_per_atom": 14, "magnetic_order": "ferromagnetic"}, "run_times": {"this_property": ["Our DFT code, r²SCAN single point with Bader charges (9 atoms, 468 k-points, spin-polarised): 2.0 min on 4 vCPUs (AMD EPYC)."]}}